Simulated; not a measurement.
{"guest": "Mg", "face": "ScSi(010)", "about": "Mg in place of Sc, from the face inwards. That bears on whether it gathers at the face of a growing film of ScSi, or is buried in it. The face was cut from the crystal with a = 3.98, b = 9.87, c = 3.66 Å, with Sc outermost.", "method": "Plane-wave PAW DFT in VASP 6.6.1, with its usual datasets at 450 eV. rev-vdW-DF2 made the structures, from the proposals of the learned potential PET-MAD. RPBE, BEEF-vdW and r²SCAN+rVV10 are single points on those, with all lengths scaled to each one's own lattice. The face is an ideal one, in a small cell with no other defect, and energies are electronic unless they say otherwise. The slab is Sc24Si24, 12.5 Å thick with its lowest 16 atoms held, in a cell of 0.58 nm² by 26.1 Å. Its k-mesh is 3×3 for structures and 4×4 shifted for energies, which are extrapolated from a Gaussian smearing of 0.2 eV, and have a dipole correction. The slab's runs have no spin, and each state was tested for a magnet from one start in rev-vdW-DF2. Against rev-vdW-DF2's, lengths are +1.2% in RPBE, +0.1% in BEEF-vdW, +0.2% in r²SCAN+rVV10. The guest is counted from solid Mg, and the atom that it replaces from solid Sc, which needn't be in equilibrium with this compound.", "search": "One Sc atom was replaced in each of 3 of its planes. At each site, PET-MAD relaxed 32 starts up to 1.5 Å off the site, and DFT the lowest one or two that stayed within 2.4 Å of it and left the other atoms on theirs. Any structure in which whole planes of the film had slid was set aside, even if lower, since these values are for the unfaulted film. The guest may be lower between the atoms, on top of the face, or where a neighbour has filled the site, none of which is sought here, and nor is any barrier.", "known_errors": ["Our check against measurements, mostly quoted ones, had only lone atoms in pure metals, with no halogen and only two on a lattice site. It added the interstitials' zero-point energies. For the deepest H's energy against the enthalpy of solution in the bulk, in 14 cases (H), rev-vdW-DF2 was off by a mean 0.11 eV (24% of their mean size), and by 21% in the changes between them, which met our mark. The first figure is 42% in RPBE, 52% in BEEF-vdW and 23% in r²SCAN+rVV10. For the face's state against the deepest, beside the enthalpy of segregation, in 15 cases (C, S, Si and H), rev-vdW-DF2 was off by a mean 0.29 eV (23% of their mean size), and by 56% in the changes between them, which missed our mark. The first figure is 25% in RPBE, 25% in BEEF-vdW and 30% in r²SCAN+rVV10. Those on a lattice site were off by 0.70 eV (50%) and 0.75 eV (79%), against measurements that we had marked beforehand as weak.", "In random samples, the differences between a case's states and tops moved by a mean 0.01 eV (1% of their mean size) and at most 0.10 eV, in 174 cases, with two more k-points each way in rev-vdW-DF2. Lone atoms' formation energies then moved by a mean 0.01 eV (1% of their mean size) and at most 0.14 eV, in 171 cases. The Bader charges' grid wasn't tested.", "Our DFT code, a second code with its own datasets, differed on the energies between states and tops by a mean 0.02 eV (1% of their mean size) and at most 0.14 eV, in 122 cases, and in r²SCAN+rVV10 by a mean 0.02 eV (1% of their mean size) and at most 0.15 eV, in 122 cases. It didn't repeat the formation energies.", "On lattice sites, a larger slab moved those differences in rev-vdW-DF2 by a mean 0.11 eV (13% of their mean size) and at most 0.53 eV, in 18 cases, and the formation energies by a mean 0.09 eV (5% of their mean size) and at most 0.59 eV, in 20 cases.", "Between the atoms, a larger slab moved those differences in rev-vdW-DF2 by a mean 0.08 eV (4% of their mean size) and at most 0.37 eV, in 9 cases, and the formation energies by a mean 0.05 eV (4% of their mean size) and at most 0.20 eV, in 9 cases.", "With three times the starts, on the same potential, 1 of 119 states and 1 of 15 tops were new or over 0.05 eV lower."], "sites": [{"site_under_the_outermost_atoms_Å": 0.0, "the_guest_lies": "in the site", "formation_energy_eV": {"rev-vdW-DF2": 1.18, "RPBE": 1.19, "BEEF-vdW": 1.24, "r²SCAN+rVV10": 1.26, "range": "0.08 eV, 7% of their mean size", "signs": "agree"}, "energy_over_that_at_4.8_Å_eV": {"rev-vdW-DF2": -0.56, "RPBE": -0.48, "BEEF-vdW": -0.49, "r²SCAN+rVV10": -0.58, "range": "0.10 eV, 19% of their mean size", "signs": "agree"}, "in_rev-vdW-DF2": {"move_off_the_site_Å": 0.04, "height_over_the_clean_face's_outermost_atoms_Å": -0.04, "nearest_neighbours_Å": {"Si": [2.75, 2.75, 2.75, 2.75, 2.85, 2.85], "Sc": [3.16, 3.16]}, "bader_charge_e": 1.44, "largest_move_of_a_film_atom_Å": 0.04, "it_and_its_neighbours_Å": "Mg 0.00 0.00 -0.04; Si -2.01 -1.85 -0.41; Si -2.01 1.85 -0.41; Si 2.01 -1.84 -0.41; Si 2.01 1.85 -0.41; Si 2.00 0.00 -2.07; Si -2.00 0.00 -2.07; Sc 0.00 -1.82 -2.62; Sc 0.00 1.82 -2.62"}}, {"site_under_the_outermost_atoms_Å": 2.6, "the_guest_lies": "in the site", "formation_energy_eV": {"rev-vdW-DF2": 1.75, "RPBE": 1.67, "BEEF-vdW": 1.75, "r²SCAN+rVV10": 1.84, "range": "0.17 eV, 10% of their mean size", "signs": "agree"}, "energy_over_that_at_4.8_Å_eV": {"rev-vdW-DF2": 0.01, "RPBE": 0.0, "BEEF-vdW": 0.01, "r²SCAN+rVV10": 0.0, "range": "0.01 eV, of values near zero", "signs": "too near zero to tell"}, "in_rev-vdW-DF2": {"move_off_the_site_Å": 0.12, "height_over_the_clean_face's_outermost_atoms_Å": -2.75, "nearest_neighbours_Å": {"Si": [2.71, 2.8, 2.8, 2.8, 2.8, 3.1, 3.1], "Sc": [3.25, 3.25]}, "bader_charge_e": 1.5, "largest_move_of_a_film_atom_Å": 0.07, "it_and_its_neighbours_Å": "Mg 0.00 0.00 -2.75; Si 0.00 0.00 -5.45; Si 2.00 -1.83 -2.06; Si -2.00 -1.83 -2.06; Si -2.00 1.83 -2.06; Si 2.00 1.83 -2.06; Si 1.99 0.00 -0.37; Si -1.99 0.00 -0.37; Sc 0.00 1.80 -0.04; Sc 0.00 -1.81 -0.04"}}, {"site_under_the_outermost_atoms_Å": 4.8, "the_guest_lies": "in the site", "formation_energy_eV": {"rev-vdW-DF2": 1.74, "RPBE": 1.66, "BEEF-vdW": 1.74, "r²SCAN+rVV10": 1.84, "range": "0.18 eV, 10% of their mean size", "signs": "agree"}, "in_rev-vdW-DF2": {"move_off_the_site_Å": 0.07, "height_over_the_clean_face's_outermost_atoms_Å": -4.75, "nearest_neighbours_Å": {"Si": [2.73, 2.79, 2.79, 2.79, 2.79, 3.02, 3.02]}, "bader_charge_e": 1.5, "largest_move_of_a_film_atom_Å": 0.06, "it_and_its_neighbours_Å": "Mg 0.00 0.00 -4.75; Si 0.00 0.00 -2.02; Si -2.00 -1.83 -5.41; Si 2.00 1.83 -5.41; Si 2.00 -1.83 -5.41; Si -2.00 1.83 -5.41; Si -1.99 0.00 -7.02; Si 1.99 0.00 -7.02"}}], "doubts": ["Some of these results are doubtful; see the notes after them."], "notes_on_the_results": {"doubts": ["The state at 2.6 Å may be a magnet, as its test with spin gave no usable energy.", "The state at 4.8 Å may be a magnet, as its test with spin gave no usable energy."]}, "run_times": ["rev-vdW-DF2 single points on a crystal at several volumes in VASP, 3 runs (2 to 4 atoms): 442 to 665 s each on 16 vCPUs (AMD EPYC).", "RPBE single points on a crystal at several volumes in VASP, 3 runs (2 to 4 atoms): 32 to 237 s each on 16 vCPUs (AMD EPYC).", "BEEF-vdW single points on a crystal at several volumes in VASP, 3 runs (2 to 4 atoms): 449 to 801 s each on 16 vCPUs (AMD EPYC, Intel Xeon).", "r²SCAN+rVV10 single points on a crystal at several volumes in VASP, 3 runs (2 to 4 atoms): 168 to 716 s each on 16 vCPUs (AMD EPYC, Intel Xeon).", "a search with the learned potential PET-MAD, 4 runs (48 atoms): 36 to 46 s each on 16 vCPUs (AMD EPYC).", "rev-vdW-DF2 relaxation of a slab in VASP, with the learned potential PET-MAD choosing the steps, 5 runs (48 atoms): 470 to 686 s each on 16 vCPUs (AMD EPYC, Intel Xeon).", "rev-vdW-DF2 single point on a slab in VASP, with Bader's charges by critic2, 4 runs (48 atoms): 387 to 487 s each on 16 vCPUs (AMD EPYC, Intel Xeon).", "RPBE, BEEF-vdW and r²SCAN+rVV10 single points on a slab in VASP, 4 runs (48 atoms): 854 to 1,581 s each on 16 vCPUs (AMD EPYC, Intel Xeon).", "rev-vdW-DF2 test for spin in VASP, 4 runs (48 atoms): 1,075 to 5,812 s each on 16 vCPUs (AMD EPYC, Intel Xeon)."]}